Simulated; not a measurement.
{"formula": "CuCl", "space_group": "F-43m", "property": "relaxed structure and ground state", "method": {"name": "r²SCAN-L", "program": "VASP 6.6.1", "in_general": "The crystal is relaxed with density functional theory in VASP, a plane-wave PAW code, using r²SCAN-L, a meta-GGA functional that takes the density's Laplacian in place of the orbitals' kinetic energy, with spin. DFT starts from a learned potential's guess (PET-MAD or PET-OMat) where that lies near the starting structure, and from the starting structure too where the guess goes far. A few collinear magnetic orders are tried wherever a moment survives, and the relaxation keeps the starting symmetry unless such an order lowers it. All this is at 0 K, for perfectly ordered crystals, without zero-point energy, spin–orbit coupling, a Hubbard U or long-range dispersion forces. VASP gives the energies, forces and stresses, and our own optimiser moves the atoms and the cell, with the stress corrected for the finite cutoff. With moments it converges badly in VASP at these settings. In our tests on 16 small magnets a tenth of its runs failed, and only four crystals had a result after four or more hours on 16 CPUs. Four elements that it doesn't take here converged in it to energies that seem too low by over 0.1 eV per atom, and a compound could do the same.", "caveats": ["In our tests this functional took one or more elements, which it isn't run on, to energies that seem too low by over 0.1 eV per atom. A compound could do the same."]}, "values": {"volume_Å3_per_atom": 19.38, "density_g_per_cm3": 4.24, "formation_energy_eV_per_atom": -0.5, "band_gap_eV": 0.72, "least_direct_gap_eV": 0.72, "magnetic_order": "none"}, "structure": {"cell": {"a": 5.372}, "sites": [["Cu", "4a", 0, 0, 0], ["Cl", "4c", 0.25, 0.25, 0.25]], "relaxed_in": "r²SCAN-L", "starting_structure": "a measured one from the Crystallography Open Database", "before_relaxation": {"space_group": "F-43m", "cell": {"a": 5.42}, "sites": [["Cu", "4a", 0, 0, 0], ["Cl", "4c", 0.25, 0.25, 0.25]]}}, "measured": ["Measured at an unlisted temperature: a = 5.420 Å (Hull and Keen, Physical Review B, 1994; COD 9013925). The relaxed volume is 2.6% smaller."], "notes_on_the_results": {"notes": ["Relaxed CuCl: space group F-43m, 2 atoms in the primitive cell, 19.38 Å³ per atom, 4.24 g/cm³", "Neighbours: Cu has 4 Cl at 2.33 Å [CuCl₄ tetrahedron]. Cl has 4 Cu at 2.33 Å. The shortest Cu–Cu distance is 3.80 Å.", "Formation energy: −0.500 eV per atom, from fcc Cu (space group Fm-3m) and Cl₂ molecules.", "Magnetism: no moments. No lower state came from starting with parallel or opposed spins.", "Band gap (r²SCAN-L): 0.72 eV, direct, at Γ."]}, "run_times": {"this_calculation": ["VASP, r²SCAN-L single point, 5 runs: from 17 s (2 atoms, 6×6×6 k-mesh, light settings) to 32 s (4 atoms, 108 k-points, spin-polarised, light settings) on 4 vCPUs (AMD EPYC), summing to 2.2 min.", "The learned potential PET-OMat, finite-difference Hessian to precondition DFT's relaxation (2 atoms): 9 s on 4 vCPUs (AMD EPYC).", "VASP, r²SCAN-L relaxation (2 atoms, 6×6×6 k-mesh, 3 steps): 68 s on 4 vCPUs (AMD EPYC).", "VASP, r²SCAN-L single point with band energies (2 atoms, 8×8×8 k-mesh, bands at 110 k-points): 55 s on 4 vCPUs (AMD EPYC).", "Together these used 18 vCPU-minutes."]}}